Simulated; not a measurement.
{"formula": "BiTeO4", "space_group": "Cc", "property": "Seebeck coefficient against doping and temperature", "of": {"carriers": "holes"}, "method": {"name": "Boltzmann equation at a constant relaxation time, on HSE06's bands with spin–orbit coupling, as our own script fitted them to its levels and r²SCAN's", "program": "The DFT code and BoltzTraP2 26.3.1", "known_error": "In our only tests with gaps over 1 eV in r²SCAN, on three oxides and TiCoSb, whose gaps reach 2.2 eV, it fell short of all 14 measured coefficients, typically by a third. Our checks add no k-points between the lines that a note describes, so a value can occasionally be off by several times what they show, above all where many bands cross near an edge, as in a supercell."}, "notes": ["Each mass is that of one parabolic band with as many holes and the same conductivity or Seebeck coefficient.", "The values without an axis are for grains of all orientations side by side. In so low a symmetry the axes are the conductivity's principal ones, which are found anew at each doping and temperature.", "While one sign of carrier conducts, the coefficient depends on how the relaxation time changes with energy, and not on its length. The second set of values has scattering in proportion to the density of states, which in doped crystals missed measurements by more, nearly always falling short, and sometimes had the wrong sign.", "The highest power factor is sought among the dopings of 10¹⁷ to 10²¹ per cm³ that give the coefficient the carriers' own sign, and leave the Fermi level within 0.5 eV of the gap.", "Doping only moves the Fermi level in the static crystal's bands, which is crude at 10²¹ per cm³. Phonon drag and polarons are left out, and whether the crystal can be so doped or so heated isn't calculated.", "The remaining notes are on the crystal's structure and ground state.", "With spin–orbit coupling a gap in r²SCAN is usually too narrow, so it needn't be nearer the real one than the gap without."], "values": {"net_doping_per_cm3": [1e+18, 1e+19, 1e+20, 1e+21], "seebeck_coefficient_microvolt_per_K": {"300 K": [660, 462, 266, 92], "600 K": [735, 537, 339, 148], "900 K": [777, 579, 381, 186]}, "seebeck_coefficient_with_scattering_by_density_of_states_microvolt_per_K": {"300 K": [609, 410, 214, 39], "600 K": [688, 490, 292, 104], "900 K": [740, 541, 344, 153]}, "seebeck_coefficient_by_axis_microvolt_per_K": {"best conducting": {"300 K": [656, 458, 262, 84], "600 K": [727, 529, 331, 138], "900 K": [769, 571, 373, 178]}, "second": {"300 K": [670, 472, 277, 106], "600 K": [748, 549, 352, 160], "900 K": [788, 590, 391, 196]}, "third": {"300 K": [666, 468, 273, 103], "600 K": [752, 553, 356, 166], "900 K": [790, 592, 394, 198]}}, "conductivity_over_relaxation_time_1e18_per_ohm_m_s": {"300 K": [0.018, 0.18, 1.8, 14], "600 K": [0.012, 0.12, 1.2, 9.6], "900 K": [0.0085, 0.085, 0.84, 7.4]}, "conductivity_over_relaxation_time_by_axis_1e18_per_ohm_m_s": {"best conducting": {"300 K": [0.036, 0.36, 3.5, 26], "600 K": [0.022, 0.22, 2.2, 18], "900 K": [0.015, 0.15, 1.5, 13]}, "second": {"300 K": [0.011, 0.11, 1.1, 9.2], "600 K": [0.008, 0.08, 0.78, 6.8], "900 K": [0.006, 0.06, 0.6, 5.4]}, "third": {"300 K": [0.0073, 0.073, 0.71, 5.8], "600 K": [0.0052, 0.052, 0.52, 4.5], "900 K": [0.0041, 0.041, 0.4, 3.6]}}, "fermi_level_below_the_valence_band_top_eV": {"300 K": [-0.14, -0.08, -0.02, 0.07], "600 K": [-0.34, -0.22, -0.1, 0.04], "900 K": [-0.56, -0.38, -0.2, -0.01]}, "conductivity_mass_in_electron_masses": {"300 K": [1.6, 1.6, 1.6, 2.1], "600 K": [2.4, 2.4, 2.4, 2.9], "900 K": [3.3, 3.3, 3.4, 3.8]}, "seebeck_mass_in_electron_masses": {"300 K": [3.6, 3.6, 3.6, 3.2], "600 K": [3.3, 3.3, 3.2, 3.0], "900 K": [3.0, 3.0, 3.0, 2.8]}, "highest_power_factor_over_relaxation_time_1e10_W_per_m_K2_s": {"300 K": 16, "600 K": 22, "900 K": 25}, "doping_at_that_power_factor_per_cm3": {"300 K": 3e+20, "600 K": 6e+20, "900 K": 1e+21}, "seebeck_coefficient_at_that_power_factor_microvolt_per_K": {"300 K": 168, "600 K": 188, "900 K": 189}, "gap_of_these_bands_eV": 3.62}, "structure": {"cell": {"a": 12.84, "b": 5.606, "c": 10.297, "beta": 114.69}, "sites": [["Bi", "4a", 0, 0.0352, 0], ["Bi", "4a", 0.2248, 0.4554, 0.5849], ["Te", "4a", 0.0027, 0.4919, 0.239], ["Te", "4a", 0.2727, 0.0803, 0.8569], ["O", "4a", 0.0747, 0.2796, 0.4003], ["O", "4a", 0.1034, 0.2648, 0.8593], ["O", "4a", 0.1056, 0.3786, 0.16], ["O", "4a", 0.1845, 0.101, 0.6517], ["O", "4a", 0.3165, 0.3961, 0.8394], ["O", "4a", 0.3933, 0.0912, 0.3226], ["O", "4a", 0.4032, 0.2546, 0.626], ["O", "4a", 0.4291, 0.2161, 0.0873]], "relaxed_in": "r²SCAN", "starting_structure": "a calculated one from the Materials Project"}, "ground_state": {"method": "r²SCAN", "program": "dft", "energy_above_hull_meV_per_atom": 0, "magnetic_order": "none"}, "notes_on_the_results": {"notes": ["The bands are r²SCAN's, corrected by a fit to HSE06's own levels at 36 k-points. Near the edges the fit misses a point that is left out of it by about 5 meV, on average.", "The bands have a gap of 3.62 eV, against a gap of 2.90 eV in r²SCAN with spin–orbit coupling.", "Within 0.3 eV of their top, the valence bands have maxima at the zone-boundary point k = (0.5, 0.5, −0.5) (2 valleys), at a point near k = (0.61, 0.35, −0.15) (4 valleys, in one spin–orbit branch, 0.15 eV lower), at the zone-boundary point k = (1, 0, −0.5) (one valley, 0.16 eV lower), at a point near k = (0.99, 0.3, 0.01) (2 valleys, in one spin–orbit branch, 0.17 eV lower) and further off at other points. Here k is in the reciprocal axes of the conventional cell. Valleys with a barrier of under 15 meV between them count as one. Where the coupling parts the spins, a valley that is named for a point may lie beside it. Where two bands cross, the interpolation can make the crossing look like a valley.", "The sums count the calculated bands' states within 1.2 eV of the band edges, with BoltzTraP2's limit on the Fermi function's argument (fd._FD_XMAX) set to 60. For the second set, our script finds the mean squared velocity at each energy in bins of 0.005 meV, on up to eight randomly shifted k-meshes.", "BoltzTraP2 interpolated the bands from 1,060 k-points that symmetry leaves distinct, and misses further points near the edges by about 1 meV. The crystal's lattice planes lie up to 9.4 Å apart, so each k-point near a band edge was put on a line of 12 across the zone, at right angles to those planes. As a check, the sums were repeated with lines of half as many, and with a Fourier series that is smoother from one line to the next, each time with other random shifts. That changes the given tables of Seebeck coefficients and conductivities by 1% or less, with a coefficient's size taken as at least 86 μV/K and at most 500.", "The remaining notes are on the crystal's structure and ground state.", "Without spin–orbit coupling, a wide gap in r²SCAN of an oxide of Bi is typically within about 10% of the measured edge of absorption."]}, "run_times": {"this_property": ["r²SCAN+SOC single point with band energies, 10 runs (24 atoms, 30 k-points): from 20 s (bands at 6 k-points) to 1.7 min (bands at 71 k-points) on 16 vCPUs (AMD EPYC), summing to 11 min.", "Gaussian-process model of a hybrid's correction to the bands, 3 runs: 3 to 4 s each on 4 vCPUs (Intel Xeon), summing to 10 s.", "HSE06+SOC single point with band energies, 4 runs (24 atoms, 12 k-points, light settings): from 1.7 min (bands at 6 k-points) to 2.6 min (bands at 9 k-points) on 32 vCPUs (AMD EPYC), summing to 8.6 min.", "r²SCAN+SOC single point with band energies, 10 runs (24 atoms, 30 k-points): from 76 s (bands at 66 k-points) to 5.2 min (bands at 65 k-points) on 16 vCPUs (Intel Xeon), summing to 30 min.", "BoltzTraP2, band interpolation and Boltzmann transport, 3 runs (24 atoms, 32 bands): from 21 s (1,060 irreducible k-points) to 40 s (817 irreducible k-points) on 4 vCPUs (AMD EPYC), summing to 96 s.", "BoltzTraP2, band interpolation and search for valleys (24 atoms, 32 bands, 410 irreducible k-points): 4 s on 4 vCPUs (AMD EPYC).", "Together these used 16 vCPU-hours."]}}